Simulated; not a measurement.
{"formula": "CoFeF6", "space_group": "P-1", "property": "refractive index and optical absorption", "method": {"name": "r²SCAN+U by independent particles, moved to HSE06's gap, without excitons, local fields, phonons or spin–orbit coupling", "program": "dft", "known_error": "We have no test on magnets, and in our tests on 54 other crystals with direct gaps over 1.2 eV, it missed the refractive index measured below the gap by 3% on average."}, "notes": ["In a magnet one shift for all transitions is crude, and those within an ion's own shell, which colour many such crystals, are missing.", "The onsets share the error of HSE06's gap. In our tests on 44 magnetic insulators of 3d metals, HSE06 missed the measured gap, mostly an edge of absorption, by 0.7 eV on average, and was usually too wide.", "Coordinates of k are in the reciprocal axes of the conventional cell.", "The remaining notes are on the crystal's structure and ground state.", "In our tests on five chlorides and bromides, the gap in r²SCAN with a U was up to 1.5 eV too narrow. We have tested no fluoride, whose gap may be several eV too narrow.", "r²SCAN+U can choose the wrong magnetic order, or give one to a crystal that really has none.", "With a U, an order of the d orbitals can distort a crystal far more than it really does."], "structure": {"cell": {"a": 5.015, "b": 5.047, "c": 5.318, "alpha": 62.34, "beta": 62.09, "gamma": 60.72}, "sites": [["Co", "1a", 0, 0, 0], ["Fe", "1h", 0.5, 0.5, 0.5], ["F", "2i", 0.1357, 0.3572, 0.7534], ["F", "2i", 0.2448, 0.8586, 0.2522], ["F", "2i", 0.3641, 0.7505, 0.7486]], "relaxed_in": "r²SCAN+U (U = 2.3 eV on Co and 2.5 eV on Fe)", "starting_structure": "a calculated one from the Open Quantum Materials Database"}, "values": {"refractive_index_at_long_wavelengths": 1.64, "electronic_permittivity": 2.68, "refractive_index_at_589_nm": 1.67, "refractive_index_at_589_nm_by_polarisation": {"at 58° from b": 1.65, "at 19° from c": 1.68, "at 39° from b": 1.69}, "birefringence_at_long_wavelengths": 0.035, "birefringence_at_589_nm": 0.042, "abbe_number": 23, "onset_of_direct_absorption_at_1_per_μm_eV": 3.96, "onset_above_band_gap_eV": 0.1, "onset_of_direct_absorption_at_10_per_μm_eV": 4.33, "direct_absorption_at_589_nm_per_μm": 0, "efficiency_of_an_ideal_solar_cell_0.5_μm_thick_by_direct_absorption_percent": 0.0}, "ground_state": {"method": "r²SCAN+U", "program": "dft", "energy_above_hull_meV_per_atom": 2, "magnetic_order": "ferrimagnetic"}, "notes_on_the_results": {"notes": ["Every transition is moved up by 1.59 eV, which makes the least direct gap 3.91 eV, as in HSE06. The band gap in HSE06 is 3.86 eV, and without phonons nothing is absorbed between the two.", "The transition across r²SCAN+U's least direct gap, at the zone-boundary point k = (0.5, 0.5, 0), is forbidden or nearly so: its Kane energy 2|p|²/m is under 0.01 eV. No transition at that point up to 3.0 eV higher has a mean Kane energy of 1 eV.", "The polarisations' onsets lie close together: their spread, from where one reaches 1 per μm to where all do, is 0.07 eV.", "Up to 11 eV, the mean ε₂, smoothed, has peaks of 0.86 at 4.4 eV, 2.6 at 5.5 eV, 3.7 at 7.0 eV and 0.91 at 10.1 eV.", "The remaining notes are on the crystal's structure and ground state.", "The crystal's relaxation began in space group R-3 with 8 atoms in the primitive cell, and didn't keep that symmetry."]}, "run_times": {"this_property": ["HSE06 single point with band energies (8 atoms, 4×4×4 k-mesh, bands at 2 k-points, spin-polarised): 34 s on 16 vCPUs (AMD EPYC).", "r²SCAN+U single point with independent-particle optics, 2 runs (8 atoms, 448 k-points, spin-polarised): 47 s (1 k-point for the optics, 22 empty bands) and 5.0 min (33 empty bands) on 16 vCPUs (AMD EPYC).", "Together these used 1.7 vCPU-hours."]}}